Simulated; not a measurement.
{"formula": "GaTe", "space_group": "P6_3/mmc", "property": "point defect", "of": {"defect": "Sb on Te's site"}, "method": {"name": "HSE06 supercell at one k-point, with the atoms held where r²SCAN+rVV10 left them after a search in PBEsol, and corrected for its size", "program": "VASP 6.6.1, with our DFT code for the band gap and the permittivities, and pydefect 0.10.1 for the correction", "known_error": "Only two deep acceptors' levels were checked, which were 0.06 and 0.13 eV deeper than measured."}, "notes": ["Charges from +1 to −1 were calculated, in a supercell of 56 atoms whose images lie 10.8 Å apart. There, at one mean-value k-point, away from Γ, VASP relaxed six defect structures with PBEsol, and then, with r²SCAN+rVV10, the best at each charge that the defect held. A relaxation stops, often at its first step in the second functional, once it is predicted to gain under 4 meV more in the first or 8 meV in the second, and that gain is counted. One that runs out of steps may have up to 50 meV left. The size correction (after Kumagai and Oba) uses a static permittivity of 7.1 to 11.5 by axis.", "Only the nearest neighbours are listed, so longer bonds may be left out.", "A shallow level's depth isn't the hybrid's own, since the model takes its mass and permittivity from the study in r²SCAN.", "The remaining notes are on the crystal's structure and ground state.", "Without spin–orbit coupling, a narrow gap in r²SCAN+rVV10 of a compound of Sb, Te, Hg or Tl can be too wide as well as too narrow."], "structure": {"cell": {"a": 4.068, "c": 16.986}, "sites": [["Ga", "4f", "1/3", "2/3", 0.1786], ["Te", "4f", "1/3", "2/3", 0.6044]], "relaxed_in": "r²SCAN+rVV10", "starting_structure": "a calculated one from the Materials Project"}, "values": {"host_band_gap_eV": 0.89, "stable_charges": [0, -1], "transition_levels": [{"charges": "0/-1", "above_valence_band_eV": 0.04, "below_conduction_band_eV": 0.86, "kind": "shallow acceptor"}]}, "ground_state": {"method": "r²SCAN+rVV10", "program": "our DFT code", "energy_above_hull_meV_per_atom": 0, "magnetic_order": "none"}, "notes_on_the_results": {"notes": ["VASP then ran HSE06 on two of the defect's structures and on the perfect cell, with the atoms held. Those are the states that were stable in r²SCAN or might become so, and the hybrid hasn't tested any other charge. The valence-band top is the perfect cell's highest level, moved by r²SCAN's step from its k-point to the true top, and the gap of 0.9 eV is HSE06's by our DFT code. These values leave out spin–orbit coupling, which narrows the ground state's gap by 0.09 eV.", "As the Fermi level rises through the gap, the defect's charge goes from 0 to −1. (0/−1) is shallow: no deeper state of its hole was found, and a hydrogen-like model with a calculated band mass of 0.27 free-electron masses binds it by roughly 0.038 eV. No positive state was found to be stable in the gap.", "Counting from the valence-band top, the study from r²SCAN+rVV10's energies, in the same gap, has (0/−1) shallow, about 0.038 eV from the valence-band top by a hydrogen-like model.", "At a charge of −1, it has 3 Ga at 2.62 Å, where Te had 3 Ga at 2.66 Å."]}, "run_times": {"this_property": ["Our DFT code, r²SCAN single point, 2 runs (8 atoms): 8 s (72 k-points) and 10 s (243 k-points) on 4 vCPUs (AMD EPYC).", "Our DFT code, r²SCAN single point with band energies, 4 runs (8 atoms): from 7 s (98 k-points, bands at 4 k-points) to 18 s (128 k-points, bands at 79 k-points) on 4 vCPUs (AMD EPYC), summing to 44 s.", "Our DFT code, HSE06 single point with band energies (8 atoms, 98 k-points, bands at 1 k-point): 41 s on 16 vCPUs (AMD EPYC).", "Our DFT code, r²SCAN DFPT Γ-point phonons, permittivity and Born charges with their ground state (8 atoms, 128 k-points, 432-point k-mesh for the density and further k-points of its own for the field's response): 47 s on 16 vCPUs (AMD EPYC).", "pydefect, finite-size charge corrections, 7 runs: 2 s each on 4 vCPUs (Intel Xeon), summing to 14 s.", "Its runs, timed or not, include those on the perfect crystal, and the semilocal search for the defect's structures."]}}